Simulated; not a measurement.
{"formula": "TcCl4", "space_group": "Pbca", "property": "magnetic ordering temperature, exchange couplings and magnons", "method": {"name": "r²SCAN+rVV10 fit to collinear orders' energies, with a classical Monte Carlo", "program": "The DFT code and UppASD 6.0.2", "known_error": "On insulators in our tests, it came within a quarter of the measured ordering temperature for 8 of 17, and was mostly too high."}, "notes": ["These values belong to the calculated collinear order, which may well not be the real one, and another order would have others.", "The couplings are from the energies of collinear orders, with the relaxed crystal held. 13 runs were made, in cells of up to 80 atoms. The k-meshes have 6 to 12 points.", "The model leaves out anisotropy, which can hold a collinear order against a small gain.", "The Curie–Weiss temperature is much rougher than an ordering temperature, and can have the wrong sign where couplings compete.", "A coupling's neighbours are the number of such pairs that an atom of its first site has, on average.", "With the same couplings, quantum spins S would have mean-field and Curie–Weiss temperatures (S + 1)/S times as large as these classical ones.", "The remaining notes are on the crystal's structure and ground state.", "Without a U, the gap in r²SCAN+rVV10 of a compound with moments on an open d shell can be several times too narrow.", "r²SCAN+rVV10 can choose the wrong magnetic order, or give one to a crystal that really has none."], "caution": "Some of these results are doubtful; see the notes after them.", "structure": {"cell": {"a": 6.022, "b": 11.542, "c": 13.978}, "sites": [["Tc", "8c", 0.0962, 0.1284, 0.1782], ["Cl", "8c", 0.0544, 0.7482, 0.4303], ["Cl", "8c", 0.0778, 0.7444, 0.1917], ["Cl", "8c", 0.2294, 0.5122, 0.3084], ["Cl", "8c", 0.2468, 0.0088, 0.0695]], "relaxed_in": "r²SCAN+rVV10", "starting_structure": "a measured one from the Crystallography Open Database"}, "values": {"neel_temperature_K": null, "mean_field_temperature_K": null, "curie_weiss_temperature_K": -30, "model_keeps_the_order": false, "magnon_bandwidth_meV": null, "mean_spins_with_what_they_induce_μB": {"Tc": 3.0}, "chief_couplings": [{"pair": "Tc–Tc", "distance_Å": 3.62, "neighbours": 2, "spins": "half opposed", "J_meV": 3.27}, {"pair": "Tc–Tc", "distance_Å": 5.91, "neighbours": 1, "spins": "opposed", "J_meV": -3.37}, {"pair": "Tc–Tc", "distance_Å": 6.02, "neighbours": 2, "spins": "opposed", "J_meV": -2.37}, {"pair": "Tc–Tc", "distance_Å": 6.06, "neighbours": 2, "spins": "half opposed", "J_meV": -1.21}, {"pair": "Tc–Tc", "distance_Å": 6.22, "neighbours": 2, "spins": "half opposed", "J_meV": -0.47}, {"pair": "Tc–Tc", "distance_Å": 6.46, "neighbours": 2, "spins": "half opposed", "J_meV": -1.23}, {"pair": "Tc–Tc", "distance_Å": 7.12, "neighbours": 2, "spins": "half opposed", "J_meV": -0.22}]}, "measured": ["Measured: Curie-Weiss temperature -57 K (crude Curie-Weiss fit to three higher-temperature points, magnetic susceptibility).", "Measured: Curie-Weiss temperature 57 K."], "ground_state": {"method": "r²SCAN+rVV10", "program": "dft", "energy_above_hull_meV_per_atom": 0, "magnetic_order": "antiferromagnetic"}, "notes_on_the_results": {"notes": ["They are fitted to E = −Σ J e·e over pairs of unit vectors, so a positive J favours parallel spins. There are 7 couplings, out to 7.1 Å, which take in those of longer bonds. The fit misses the energies by 0.20 meV per spin, where those energies span 13 meV per spin. So large a misfit could hide weak couplings that matter, so the results are rough.", "All of one atom's couplings add up to: Tc +8.11 meV. In such a sum each counts as positive where it favours this order. In the model, parallel spins lie 8.0 meV per spin above this order, with the structure held.", "Cooled in UppASD, the model ends in a spiral or canted state, 1.3 meV per spin below this order. That gain is 23.8% of the cooled state's energy. In that state the Tc–Tc pairs at 3.62 Å that are opposed in this order have a mean cosine of +0.34, and the Tc–Tc pairs at 3.62 Å that are parallel in this order have a mean cosine of +0.34.", "In a classical Monte Carlo (UppASD) the cooled state orders at 19 K, against 41 K in mean field. Since that state isn't the collinear order that was calculated, neither of its temperatures is given as a value."]}, "run_times": {"this_property": ["r²SCAN+rVV10 single point, 13 runs (spin-polarised): from 14 s (40 atoms, 12 k-points) to 40 s (80 atoms, 8 k-points) on 16 vCPUs (AMD EPYC), summing to 5.2 min.", "UppASD, classical Heisenberg Monte Carlo temperature scan with the model's ground state (16 spins and 104 couplings per cell, supercells of some thousands of spins): 20 s on 16 vCPUs (AMD EPYC).", "Together these used 89 vCPU-minutes."]}}